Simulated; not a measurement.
{"material": "amorphous SiO₂/largely crystalline HfO₂ with an oxide layer of 50% Ta and 50% Tl", "family": "dipole layers between amorphous silica and largely crystalline hafnia", "design": {"dopant": "Tl", "codopant": "Ta", "share": 50}, "added_cations_1e14_per_cm2": {"Ta": 3.63, "Tl": 3.63}, "method": "Learned potentials made this structure. NEP89 quenched the two films, and PET-MAD relaxed them, and then, with every mass set to 25 u, melted the middle of the stack at 5000 K, held it at 3200 K for 4.5 ps, cooled it to 1400 K in 9 ps and then to 100 K, and relaxed it. r²SCAN at 500 eV (PAW, Γ point, dipole correction) then relaxed it for up to 12 steps, towards 0.12 eV/Å. Atoms tagged 0 stayed where the potentials put them, and those tagged 2 moved as one body. The undoped stacks' and crystalline oxides' values were calculated beforehand in the DFT code, with the same PAW files. A threshold shift is the vacuum step of a blank, which is the same stack with a layer of HfO₂, less this stack's.", "check_against_measurements": "This method missed its check: for six elements, differences between mean shifts were 0.32 V off, where 0.25 was allowed and predicting no change gives 0.44. That supports a large change's direction, and not its size. The other quantities are unchecked. No measured shift was compared for Tl.", "limits": "There is no silicon channel, gate metal or fixed charge, and the layer was put at the interface by hand. The potentials have no explicit long-range electrostatics. PET-MAD's energies favour large dipoles more than r²SCAN's do, so it probably exaggerates differences between layers. The slab's free faces can set its gap. The melt's height is fixed by an assumed volume for each oxide, which the added thickness mostly repeats.", "note": "This is one small glass. Its step scatters from glass to glass by 0.6 to 1.2 V, depending on the layer, so only the mean of many is a prediction. A state's shares are as the DFT code divides it among the atoms, and another division would give other shares.", "zero_of_the_shifts": "The blank only adds HfO₂ to HfO₂, which should shift nothing, yet its vacuum step lies 0.26 ± 0.05 V from that of the stack with no layer, for an unknown cause. So the zero of these shifts is unsure by about that much, and those from the blank were mostly more negative than the measured ones.", "threshold_shift_of_all_cells_V": {"mean": -0.627, "standard_error": 0.073, "cells": 128, "mean_from_the_stack_with_no_layer": -0.362}, "r2SCAN": {"vacuum_step_hafnia_less_silica_eV": -1.571, "slab_gap_eV": 2.834, "highest_filled_state_shares": {"O": 0.63, "Si": 0.04, "Hf": 0.0, "Ta": 0.0, "Tl": 0.33}, "lowest_empty_state_shares": {"O": 0.36, "Si": 0.0, "Hf": 0.35, "Ta": 0.08, "Tl": 0.21}, "threshold_shift_V": -0.089, "largest_force_left_eV_per_angstrom": 0.661, "dopants": {"Ta": {"effective_coordination_number": 5.09, "oxygen_bond_angstrom": 1.938, "share_of_its_oxygens_on_Si": 0.16, "share_of_its_oxygens_on_Hf": 0.63}, "Tl": {"effective_coordination_number": 3.6, "oxygen_bond_angstrom": 2.637, "share_of_its_oxygens_on_Si": 0.47, "share_of_its_oxygens_on_Hf": 0.42}}, "Si_O_Si_bridges": 44, "oxygens_on_one_Si": 8, "O_O_bonds": 0}, "structure_from_the_learned_potentials": {"cell_angstrom": [10.5, 10.5, 29.0], "elements": "O O O O O O Si O O O O Si O Si O O O O O O Si Si O O O Si O O Si Si O O Si O O O Si Si O O O Si O Si O Si O O O O O Si Si Si O O Si Si O Si O Si O Si O O O Si O O O Si O Hf Hf O O Hf O Hf Hf O O Hf O O Hf O O O O O Hf Hf Hf O O O O O O Hf O Hf O O O Hf O Hf O Hf Hf Hf O O Hf O O O O O O Hf O O O O O O O O Hf O O O Hf Hf O O Hf Hf O O Ta O O O O O Tl Ta Tl Tl O O O Tl Ta O O O Ta O", "tags": "01110010100100101010101110010100001011001011010001100111001001001101110112221122112222222111111122212222122211122111112121111222112112212122211111111111111111111111", "positions_angstrom": [[5.513, 0.102, 5.41], [9.354, 0.931, 9.742], [10.172, 8.871, 13.563], [6.428, 7.316, 10.298], [1.048, 9.253, 6.173], [4.401, 6.578, 8.298], [4.327, 3.401, 9.495], [0.268, 1.223, 5.368], [5.945, 0.926, 12.644], [9.171, 1.807, 7.355], [7.974, 6.078, 5.24], [3.592, 1.565, 14.326], [6.774, 4.021, 6.219], [9.333, 6.546, 7.982], [7.452, 0.009, 14.591], [2.059, 8.61, 8.487], [8.216, 10.449, 11.933], [5.366, 3.629, 8.3], [9.43, 6.603, 9.548], [2.837, 3.448, 8.86], [5.225, 7.648, 9.241], [8.251, 4.642, 6.019], [4.573, 4.713, 10.419], [5.667, 6.212, 12.46], [4.887, 0.846, 15.08], [6.03, 10.327, 8.424], [4.247, 4.987, 6.256], [6.674, 0.255, 9.832], [10.263, 1.562, 8.507], [2.576, 8.727, 10.02], [8.074, 7.434, 7.427], [4.642, 2.486, 6.001], [9.298, 1.867, 5.734], [9.106, 3.44, 5.297], [7.446, 2.354, 11.191], [2.879, 0.58, 5.909], [6.494, 2.476, 12.551], [7.018, 10.234, 13.052], [4.71, 0.629, 7.883], [7.489, 8.835, 5.314], [3.302, 1.163, 12.759], [4.408, 0.924, 6.293], [1.87, 7.585, 10.98], [3.027, 1.268, 11.163], [7.22, 0.104, 7.37], [1.74, 6.072, 11.644], [5.75, 8.758, 8.187], [9.016, 5.047, 7.408], [2.831, 7.26, 6.352], [1.8, 2.33, 11.007], [2.518, 10.276, 10.636], [1.318, 0.357, 6.289], [1.547, 7.996, 7.079], [1.556, 3.472, 9.859], [0.519, 6.196, 12.708], [1.372, 4.934, 10.531], [7.268, 7.373, 5.994], [4.265, 6.544, 6.676], [6.369, 8.75, 12.736], [5.257, 3.793, 6.688], [1.049, 0.831, 7.826], [4.666, 5.023, 12.005], [5.643, 7.14, 6.034], [7.098, 10.354, 5.758], [4.287, 1.988, 10.372], [4.138, 8.375, 10.191], [0.276, 7.023, 7.362], [7.97, 0.882, 10.619], [5.32, 3.61, 12.511], [0.246, 3.021, 9.057], [8.124, 0.929, 5.096], [6.706, 7.354, 11.921], [2.153, 4.707, 19.967], [0.34, 1.729, 23.473], [0.34, 6.984, 23.471], [5.592, 2.882, 23.894], [8.164, 7.223, 15.009], [5.676, 3.125, 18.551], [9.094, 8.134, 23.896], [9.091, 9.569, 22.367], [0.357, 0.535, 19.855], [9.193, 9.829, 20.237], [2.085, 8.131, 23.897], [7.34, 6.985, 23.476], [7.339, 0.48, 21.886], [3.839, 0.48, 21.884], [2.09, 4.318, 22.374], [5.59, 8.133, 23.904], [9.09, 5.691, 23.845], [5.706, 7.032, 20.074], [6.76, 6.915, 17.788], [7.435, 4.303, 18.292], [5.444, 8.473, 18.628], [3.768, 10.002, 16.233], [7.331, 0.468, 19.705], [9.047, 6.941, 19.476], [7.343, 3.206, 22.08], [3.84, 5.731, 21.889], [0.343, 5.722, 21.892], [3.692, 7.367, 18.495], [0.342, 3.197, 22.082], [3.839, 6.982, 23.476], [5.587, 0.442, 23.841], [2.089, 9.567, 22.366], [5.182, 8.571, 16.228], [0.34, 8.446, 22.073], [2.093, 5.689, 23.846], [5.592, 4.322, 22.37], [2.16, 8.796, 16.262], [3.757, 0.748, 19.857], [0.137, 4.204, 18.349], [5.59, 9.57, 22.372], [9.094, 4.32, 22.373], [7.377, 5.849, 19.678], [5.603, 4.481, 20.2], [9.02, 4.53, 20.3], [7.074, 1.736, 15.634], [5.464, 9.743, 20.269], [2.088, 2.879, 23.902], [5.653, 1.716, 20.009], [3.84, 3.205, 22.085], [8.867, 2.439, 16.231], [1.015, 6.771, 18.282], [4.031, 5.845, 19.678], [4.137, 10.208, 18.117], [9.089, 0.439, 23.84], [3.841, 8.453, 22.087], [0.339, 0.472, 21.888], [2.34, 3.64, 16.822], [9.037, 1.742, 19.714], [7.339, 5.732, 21.892], [7.144, 9.565, 18.312], [6.423, 7.046, 15.879], [9.09, 2.881, 23.899], [5.588, 5.691, 23.844], [1.94, 1.946, 20.195], [7.34, 1.736, 23.469], [0.098, 5.714, 19.755], [7.339, 8.453, 22.085], [2.089, 0.437, 23.838], [3.839, 1.732, 23.47], [8.966, 2.973, 18.166], [3.694, 2.354, 18.543], [0.597, 1.689, 18.084], [1.833, 3.094, 18.564], [4.438, 4.788, 17.951], [8.237, 6.982, 12.335], [5.539, 3.024, 16.424], [7.271, 2.76, 13.94], [2.982, 5.97, 15.834], [2.121, 9.044, 13.439], [9.637, 7.208, 13.746], [9.303, 8.699, 17.734], [8.916, 4.843, 10.837], [5.443, 5.475, 15.29], [7.138, 1.707, 17.928], [3.595, 3.169, 14.537], [0.466, 2.774, 14.866], [4.104, 4.322, 16.03], [3.142, 5.553, 12.374], [2.05, 9.907, 20.176], [0.279, 6.766, 15.374], [1.673, 7.034, 16.57], [2.447, 0.785, 15.19]]}, "structure_after_r2SCAN": {"cell_angstrom": [10.5, 10.5, 29.0], "elements": "O O O O O O Si O O O O Si O Si O O O O O O Si Si O O O Si O O Si Si O O Si O O O Si Si O O O Si O Si O Si O O O O O Si Si Si O O Si Si O Si O Si O Si O O O Si O O O Si O Hf Hf O O Hf O Hf Hf O O Hf O O Hf O O O O O Hf Hf Hf O O O O O O Hf O Hf O O O Hf O Hf O Hf Hf Hf O O Hf O O O O O O Hf O O O O O O O O Hf O O O Hf Hf O O Hf Hf O O Ta O O O O O Tl Ta Tl Tl O O O Tl Ta O O O Ta O", "tags": "01110010100100101010101110010100001011001011010001100111001001001101110112221122112222222111111122212222122211122111112121111222112112212122211111111111111111111111", "positions_angstrom": [[5.513, 0.102, 5.41], [9.352, 0.952, 9.762], [9.319, 8.448, 14.04], [6.367, 7.112, 10.247], [1.048, 9.253, 6.173], [4.401, 6.578, 8.298], [4.323, 3.375, 9.486], [0.268, 1.223, 5.368], [5.866, 0.734, 12.536], [9.171, 1.807, 7.355], [7.974, 6.078, 5.24], [3.295, 1.094, 14.12], [6.774, 4.021, 6.219], [9.333, 6.546, 7.982], [7.241, -0.232, 14.525], [2.059, 8.61, 8.487], [8.233, 10.397, 11.936], [5.366, 3.629, 8.3], [9.415, 6.561, 9.548], [2.837, 3.448, 8.86], [5.214, 7.638, 9.228], [8.251, 4.642, 6.019], [4.53, 4.663, 10.449], [5.531, 6.099, 12.513], [4.551, 0.383, 14.924], [6.03, 10.327, 8.424], [4.247, 4.987, 6.256], [6.686, 0.207, 9.835], [10.263, 1.562, 8.507], [2.574, 8.663, 10.008], [8.074, 7.434, 7.427], [4.642, 2.486, 6.001], [9.298, 1.867, 5.734], [9.106, 3.44, 5.297], [7.367, 2.291, 11.227], [2.879, 0.58, 5.909], [6.322, 2.315, 12.519], [6.956, 10.056, 12.951], [4.71, 0.629, 7.883], [7.489, 8.835, 5.314], [3.276, 0.811, 12.537], [4.408, 0.924, 6.293], [1.882, 7.533, 10.989], [3.006, 1.167, 10.997], [7.22, 0.104, 7.37], [1.657, 6.052, 11.689], [5.75, 8.758, 8.187], [9.016, 5.047, 7.408], [2.831, 7.26, 6.352], [1.811, 2.282, 10.963], [2.452, 10.253, 10.402], [1.318, 0.357, 6.289], [1.547, 7.996, 7.079], [1.556, 3.463, 9.858], [0.4, 6.195, 12.706], [1.332, 4.909, 10.545], [7.268, 7.373, 5.994], [4.265, 6.544, 6.676], [6.371, 8.586, 12.568], [5.257, 3.793, 6.688], [1.049, 0.831, 7.826], [4.53, 4.899, 12.054], [5.643, 7.14, 6.034], [7.098, 10.354, 5.758], [4.287, 1.924, 10.289], [4.147, 8.366, 10.194], [0.276, 7.023, 7.362], [7.96, 0.854, 10.628], [5.138, 3.446, 12.505], [0.255, 3.026, 9.028], [8.124, 0.929, 5.096], [6.628, 7.137, 11.861], [1.53, 4.053, 19.743], [-0.328, 1.055, 23.199], [-0.327, 6.31, 23.198], [4.925, 2.208, 23.621], [7.702, 6.298, 14.901], [5.013, 2.501, 18.361], [8.426, 7.459, 23.622], [8.424, 8.895, 22.094], [-0.288, -0.122, 19.584], [8.539, 9.171, 19.964], [1.418, 7.457, 23.624], [6.672, 6.311, 23.202], [6.672, -0.195, 21.613], [3.172, -0.195, 21.611], [1.423, 3.644, 22.101], [4.923, 7.459, 23.63], [8.423, 5.017, 23.571], [4.987, 6.418, 19.763], [6.104, 6.268, 17.522], [6.734, 3.716, 18.105], [4.83, 7.863, 18.291], [3.334, 9.433, 15.89], [6.712, -0.176, 19.445], [8.379, 6.315, 19.243], [6.676, 2.532, 21.806], [3.173, 5.057, 21.616], [-0.324, 5.048, 21.618], [2.99, 6.734, 18.063], [-0.326, 2.522, 21.808], [3.172, 6.308, 23.202], [4.92, -0.233, 23.568], [1.422, 8.892, 22.092], [4.708, 7.974, 15.903], [-0.327, 7.772, 21.799], [1.426, 5.015, 23.572], [4.924, 3.648, 22.096], [1.738, 8.254, 15.826], [3.122, 0.066, 19.582], [-0.433, 3.636, 18.124], [4.922, 8.896, 22.098], [8.426, 3.646, 22.1], [6.702, 5.26, 19.419], [4.891, 3.868, 19.974], [8.373, 3.879, 20.004], [6.626, 1.393, 15.53], [4.79, 9.074, 19.986], [1.421, 2.204, 23.629], [5.014, 1.048, 19.771], [3.173, 2.53, 21.812], [8.353, 2.157, 16.172], [0.447, 6.343, 18.241], [3.355, 5.224, 19.45], [3.52, 9.558, 17.807], [8.422, -0.235, 23.566], [3.174, 7.779, 21.813], [-0.328, -0.202, 21.614], [1.73, 2.928, 16.567], [8.424, 1.099, 19.553], [6.672, 5.058, 21.618], [6.5, 8.936, 18.044], [5.887, 6.379, 15.591], [8.423, 2.207, 23.626], [4.921, 5.017, 23.57], [1.308, 1.279, 19.955], [6.673, 1.061, 23.195], [-0.522, 5.144, 19.487], [6.672, 7.779, 21.811], [1.421, -0.238, 23.564], [3.172, 1.057, 23.197], [8.345, 2.468, 18.128], [3.064, 1.682, 18.308], [-0.044, 1.065, 17.854], [1.204, 2.438, 18.327], [3.739, 4.164, 17.787], [8.097, 6.611, 12.254], [4.945, 2.52, 16.271], [7.016, 2.565, 13.95], [2.36, 5.355, 15.679], [0.692, 9.615, 12.86], [9.295, 6.704, 13.85], [8.723, 8.068, 17.391], [8.932, 4.7, 10.704], [4.802, 4.89, 15.053], [6.566, 1.14, 17.742], [3.11, 2.683, 14.291], [-0.162, 2.438, 14.746], [3.466, 3.763, 15.828], [3.023, 5.445, 12.418], [1.407, 9.226, 19.896], [-0.169, 6.195, 15.48], [1.346, 6.599, 16.58], [2.097, 0.246, 14.829]]}, "run_times": ["melt and quench of 2 cells with the learned potential PET-MAD, 64 runs (164 atoms): 2,117 to 5,622 s each on 4 vCPUs (AMD EPYC, Intel Xeon).", "r²SCAN relaxation, 128 runs (164 atoms): 115 to 777 s each on 16 vCPUs (AMD EPYC, Intel Xeon).", "HSE06 single point, 4 runs (164 atoms): 643 to 810 s each on 16 vCPUs (AMD EPYC)."]}